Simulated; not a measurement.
{"formula": "Cs2AgAuH6", "space_group": "I4/mmm", "property": "refractive index and optical absorption", "method": {"name": "r²SCAN by independent particles, moved to HSE06's gap, without excitons, local fields, phonons or spin–orbit coupling", "program": "dft", "known_error": "In our tests on 54 crystals with direct gaps over 1.2 eV, it missed the refractive index measured below the gap by 3% on average, while Abbe numbers were about a quarter too high, and absorption near the edge was often only half the measured."}, "notes": ["If p, d or f levels of Au form a band edge, spin–orbit coupling mixes them, which can shrink the spread between polarisations.", "The onsets share the error of HSE06's gap. In our tests on 80 compounds of Cu or Ag, HSE06 missed the measured gap by 0.35 eV on average, and was usually too narrow.", "Coordinates of k are in the reciprocal axes of the conventional cell.", "The remaining notes are on the crystal's structure and ground state.", "The gap in r²SCAN is typically 20 to 30% too narrow, by our tests."], "values": {"refractive_index_at_long_wavelengths": 1.99, "electronic_permittivity": 3.98, "refractive_index_at_589_nm": 2.11, "refractive_index_at_589_nm_by_polarisation": {"across c": 2.19, "along c": 1.94}, "birefringence_at_long_wavelengths": 0.18, "birefringence_at_589_nm": 0.249, "abbe_number": 10, "onset_of_direct_absorption_at_1_per_μm_eV": 3.47, "onset_above_band_gap_eV": 0.21, "onset_of_direct_absorption_at_10_per_μm_eV": 3.52, "direct_absorption_at_589_nm_per_μm": 0, "efficiency_of_an_ideal_solar_cell_0.5_μm_thick_by_direct_absorption_percent": 1.3}, "structure": {"cell": {"a": 6.289, "c": 9.523}, "sites": [["Cs", "4d", 0, 0.5, 0.25], ["Ag", "2a", 0, 0, 0], ["Au", "2b", 0, 0, 0.5], ["H", "4e", 0, 0, 0.1778], ["H", "8h", 0.3155, 0.3155, 0]], "relaxed_in": "r²SCAN", "starting_structure": "a calculated one, made by putting other elements into a structure from the Materials Project or the Crystallography Open Database and relaxing it with the learned potential PET-OMat"}, "ground_state": {"method": "r²SCAN", "program": "dft", "energy_above_hull_meV_per_atom": 6, "magnetic_order": "none"}, "notes_on_the_results": {"notes": ["Every transition is moved up by 0.63 eV, which makes the least direct gap 3.47 eV, as in HSE06. The band gap in HSE06 is 3.26 eV, and without phonons nothing is absorbed between the two.", "The transition across r²SCAN's least direct gap, at a point near k = (0.45, 0, 0.05), is allowed: its Kane energy 2|p|²/m is 3.15 eV, as a mean over polarisations (4.7 across c and 0.00 along c).", "Some polarisation reaches 1 per μm at 3.47 eV, and at 3.64 eV all of them do, a spread of 0.17 eV. By axis, it is first reached at 3.47 eV across c and 3.64 eV along c.", "Up to 10 eV, the mean ε₂, smoothed by 0.1 eV, has peaks of 6.0 at 3.8 eV, 4.0 at 5.3 eV, 2.1 at 7.6 eV and 2.6 at 8.7 eV."]}, "run_times": {"this_property": ["HSE06 single point with band energies (10 atoms, 75 k-points, bands at 5 k-points): 12 s on 16 vCPUs (AMD EPYC).", "r²SCAN single point with independent-particle optics (10 atoms, 5×5×5 k-mesh, 69 bands, k·p interpolation between the k-points): 23 s on 4 vCPUs (AMD EPYC).", "r²SCAN single point with independent-particle optics (10 atoms, 5×5×5 k-mesh, 1 k-point for the optics, 19 empty bands): 9 s on 4 vCPUs (AMD EPYC).", "Together these used 5.3 vCPU-minutes."]}}